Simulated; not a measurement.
{"formula": "Sc4PtAu3", "space_group": "Pmm2", "property": "electric field gradients and quadrupole couplings", "method": {"name": "r²SCAN", "program": "dft", "known_error": "These runs use's own PAW data, which differ from the ground state's."}, "notes": ["The gradients are for atoms at rest. Vzz is the tensor's principal value of largest size. A coupling is the size of eQVzz/h, for the isotope's tabulated quadrupole moment Q (Stone, IAEA, INDC(NDS)-0833, 2021). A site's number counts its element's sites in the structure's order.", "Spin–orbit coupling is left out, which can move the gradients at and beside Pt and Au. In our tests it moved some heavy elements' by next to nothing, and Bi's in Bi₂Se₃ by over half.", "We haven't compared a gradient at Pt with measurement, so the known error doesn't cover it."], "caution": "Some of these results are doubtful; see the notes after them.", "structure": {"cell": {"a": 3.4, "b": 4.468, "c": 10.328}, "sites": [["Sc", "1a", 0, 0, 0], ["Sc", "1b", 0, 0.5, 0.2931], ["Sc", "1c", 0.5, 0, 0.5177], ["Sc", "1d", 0.5, 0.5, 0.7897], ["Pt", "1a", 0, 0, 0.7393], ["Au", "1b", 0, 0.5, 0.5617], ["Au", "1c", 0.5, 0, 0.2404], ["Au", "1d", 0.5, 0.5, 0.0618]], "relaxed_in": "r²SCAN", "starting_structure": "a guess, made by putting other elements into another crystal's structure, and relaxing or resizing it with learned potentials"}, "values": {"sites": {"Sc1": {"Vzz_1e21_V_per_m2": 1.15, "asymmetry": 0.35, "isotope": "45Sc", "quadrupole_coupling_size_MHz": 6.12, "highest_NQR_line_MHz": 1.29}, "Sc2": {"Vzz_1e21_V_per_m2": 0.3, "asymmetry": 0.75, "isotope": "45Sc", "quadrupole_coupling_size_MHz": 1.58, "highest_NQR_line_MHz": 0.318}, "Sc3": {"Vzz_1e21_V_per_m2": -0.7, "asymmetry": 0.25, "isotope": "45Sc", "quadrupole_coupling_size_MHz": 3.74, "highest_NQR_line_MHz": 0.796}, "Sc4": {"Vzz_1e21_V_per_m2": -1.04, "asymmetry": 0.01, "isotope": "45Sc", "quadrupole_coupling_size_MHz": 5.51, "highest_NQR_line_MHz": 1.18}, "Pt": {"Vzz_1e21_V_per_m2": -14.1, "asymmetry": 0.88}, "Au1": {"Vzz_1e21_V_per_m2": 21.4, "asymmetry": 0.71, "Vzz_axis": "along a", "isotope": "197Au", "quadrupole_coupling_size_MHz": 283, "highest_NQR_line_MHz": 153}, "Au2": {"Vzz_1e21_V_per_m2": 24.7, "asymmetry": 0.23, "Vzz_axis": "along a", "isotope": "197Au", "quadrupole_coupling_size_MHz": 326, "highest_NQR_line_MHz": 165}, "Au3": {"Vzz_1e21_V_per_m2": 23.9, "asymmetry": 0.2, "Vzz_axis": "along a", "isotope": "197Au", "quadrupole_coupling_size_MHz": 316, "highest_NQR_line_MHz": 159}}}, "ground_state": {"method": "r²SCAN", "program": "dft", "energy_above_hull_meV_per_atom": 4, "magnetic_order": "none"}, "notes_on_the_results": {"notes": ["By Löwdin's projections in the DFT code, Au1's d orbitals hold 9.57 electrons, and dxy + dx²−y² − (dxz + dyz)/2 − dz² is −0.03, with z along the axis of Vzz; Au2's d orbitals hold 9.59 electrons, and dxy + dx²−y² − (dxz + dyz)/2 − dz² is −0.03, with z along the axis of Vzz; Au3's d orbitals hold 9.59 electrons, and dxy + dx²−y² − (dxz + dyz)/2 − dz² is −0.04, with z along the axis of Vzz. These counts move charge from anions to cations, so they compare only between sites with like neighbours, and to about 0.03 electron. A positive imbalance makes Vzz more positive, but uneven p orbitals, which aren't counted, often outweigh it.", "The gradient at Pt is what is left of large parts that cancel.", "The gradient at Au1, Au2 and Au3 is less sure than the known error says. Those of linear gold(I) were 11 to 38% too small, and those of square-planar gold(III) up to 1.9 mm/s off, most of all where the measured one is near zero.", "At Sc1, Sc2, Sc3, Sc4 and Pt, a coarser mesh of k-points may change the gradient by up to a quarter, or by 0.04 × 10²¹ V/m² where it is small.", "Where the asymmetry is near 1, Vzz's sign and axis say little.", "The remaining notes are on the crystal's structure and ground state.", "Learned potentials relaxed some other structures of this formula and put them higher, and DFT didn't calculate them, so one may still be lower."]}, "run_times": {"this_property": ["r²SCAN single point with electric field gradients (8 atoms, 2,520 k-points): 5.6 min on 4 vCPUs (Intel Xeon).", "r²SCAN single point with electric field gradients on a coarser k-mesh as a check (8 atoms, 1,200 k-points): 2.1 min on 4 vCPUs (Intel Xeon).", "r²SCAN single point (8 atoms, 576 k-points): 55 s on 4 vCPUs (AMD EPYC).", "Together these used 34 vCPU-minutes."]}}